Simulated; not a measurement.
{"formula": "Y2NiPdO6", "space_group": "C2/m", "property": "relaxed structure and formation energy", "method": {"name": "r²SCAN+U (U = 2.4 eV on Ni)", "program": "dft", "known_error": "On oxides and halides with a U in our tests, it missed measured formation enthalpies by 0.03 eV per atom and volumes by 1% on average. Its competing phases and elements may have used any of our builds. Put on one zero, their energies agreed within 0.13 meV per atom in nine of ten, but about one magnetic run in fifty ended in another state."}, "notes": ["A learned potential took the relaxation's first steps, and DFT finished it. No distortion of lower symmetry was looked for, except any that an order of spins or orbitals brings, so the crystal may be unstable against one.", "The hull is built from a list of measured and predicted phases of these elements, in the same method. Most of those were relaxed by a learned potential and then loosely by DFT, which in a few left the potential's cell as it was.", "The energies of the metals with a U, and of O₂, F₂ and Cl₂, each have a shift that is fitted to measured formation enthalpies.", "A label such as O1 counts that element's sites, in the structure's order.", "Its gap is called direct or indirect in the zone of the magnetic cell, which is twice as large as the crystal's primitive cell and folds its bands.", "In our tests on oxides of divalent Mn or Ni, the gap in r²SCAN with a U was mostly too narrow, by up to 1.8 eV.", "r²SCAN+U can choose the wrong magnetic order, or give one to a crystal that really has none."], "values": {"formation_energy_eV_per_atom": -2.395, "energy_above_hull_meV_per_atom": 74, "band_gap_eV": 1.77, "gap_is_direct": false, "least_direct_gap_eV": 1.79, "density_g_per_cm3": 6.36, "volume_Å3_per_atom": 11.47, "magnetic_order": "antiferromagnetic", "kind_of_order_is_decided_in_this_method": true, "net_moment_μB_per_formula_unit": 0.0, "dimensions_of_bonding": 3, "is_polar": false, "nearest_neighbours_Å": {"Ni–O": 1.99, "Pd–O": 1.99, "Y–O": 2.22}, "neighbours": {"Y": "7 O (1 at 2.22, 4 at 2.30 and 2 at 2.79 Å) [5 more O at 3.22 to 3.23 Å]", "Ni": "6 O (4 at 1.99 and 2 at 2.11 Å) [NiO₆ octahedron, angles 85 to 95°]", "Pd": "6 O (4 at 1.99 and 2 at 2.03 Å) [PdO₆ octahedron, angles 85 to 95°]", "O1": "1 Pd at 2.03 Å, 1 Ni at 2.11 Å and 3 Y (1 at 2.22 and 2 at 2.79 Å)", "O2": "1 Pd at 1.99 Å, 1 Ni at 1.99 Å (Pd–O–Ni 147°) and 2 Y at 2.30 Å"}, "shortest_distances_of_other_pairs_Å": {"Y–Ni": 3.25, "Y–Pd": 3.25, "Y–Y": 3.63, "Ni–Pd": 3.82}, "lowest_mixture_of_other_formulas": [{"formula": "Y2Pd2O7", "space_group": "Fd-3m", "share_of_atoms": 0.55, "formation_energy_eV_per_atom": -2.241, "structure_is_from": "Alexandria"}, {"formula": "Y2O3", "space_group": "Ia-3", "share_of_atoms": 0.25, "formation_energy_eV_per_atom": -3.96, "structure_is_from": "the Materials Project"}, {"formula": "NiO", "space_group": "Fm-3m", "share_of_atoms": 0.2, "formation_energy_eV_per_atom": -1.234, "structure_is_from": "the Materials Project"}], "energy_above_that_mixture_meV_per_atom": 74}, "structure": {"cell": {"a": 9.554, "b": 5.359, "c": 5.436, "beta": 124.51}, "sites": [["Y", "4i", 0.2508, 0, 0.7756], ["Ni", "2a", 0, 0, 0], ["Pd", "2d", 0, 0.5, 0.5], ["O", "4i", 0.255, 0, 0.3714], ["O", "8j", 0.0709, 0.2503, 0.8202]], "relaxed_in": "r²SCAN+U (U = 2.4 eV on Ni)", "before_relaxation": {"source": "a calculated one from the Alexandria database", "space_group": "C2/m", "cell": {"a": 9.696, "b": 5.422, "c": 5.475, "beta": 124.18}, "sites": [["Y", "4i", 0.2509, 0, 0.778], ["Ni", "2a", 0, 0, 0], ["Pd", "2d", 0, 0.5, 0.5], ["O", "4i", 0.2555, 0, 0.3741], ["O", "8j", 0.0731, 0.2499, 0.8234]]}}, "notes_on_the_results": {"notes": ["Through its 7 O, Y shares edges with 4 Y, 3 Ni and 3 Pd, and corners with 2 Y, 1 Ni and 1 Pd. Through its 6 O, Ni shares edges with 6 Y, and corners with 2 Y and 6 Pd. Through its 6 O, Pd shares edges with 6 Y, and corners with 2 Y and 6 Ni.", "The formation energy is relative to hcp Y (ferromagnetic in r²SCAN, unlike the real metal; the moments lower that metal by about 40 meV per Y atom), Ni's fitted energy, fcc Pd (ferromagnetic in r²SCAN, unlike the real metal; the moments lower that metal by about 10 meV per Pd atom) and O₂'s fitted energy.", "Another structure of this formula, one from Alexandria in space group P2_1/c, lies 70 meV per atom below the crystal. That structure has a formation energy of −2.465 eV per atom and 11.3 Å³ per atom, and is listed with 20 atoms in its primitive cell. On its own mesh of k-points, that structure's gap is 1.8 eV in r²SCAN+U (a full calculation may find another magnetic order, and a gap that differs by about 1 eV).", "Occupations of the d shells' natural orbitals, out of 1 for each spin, with U = 2.4 eV on Ni: Ni, majority 1.00 × 3, 0.97 × 2 and minority 1.00, 0.99 × 2, 0.18, 0.15."]}, "run_times": {"relaxation_and_ground_state": ["The learned potential PET-OMat, first guess at the structure, which DFT may not use (10 atoms): 10 s on 4 vCPUs (AMD EPYC).", "r²SCAN+U single point, 10 runs: from 8 s (10 atoms, 48 k-points, light settings) to 23 s (20 atoms, 32 k-points, spin-polarised, light settings) on 4 vCPUs, summing to 2.4 min.", "r²SCAN+U single point, 3 runs (spin-polarised): from 10 s (10 atoms, 384 k-points) to 18 s (20 atoms, 192 k-points) on 16 vCPUs (AMD EPYC), summing to 40 s.", "r²SCAN+U relaxation (10 atoms, 72 k-points, spin-polarised, 6 steps): 10 s on 16 vCPUs (AMD EPYC).", "r²SCAN+U single point with band energies, 3 runs (20 atoms, 192 k-points, spin-polarised): from 20 s (bands at 25 k-points) to 42 s (bands at 98 k-points) on 16 vCPUs (AMD EPYC), summing to 84 s.", "Together these used 46 vCPU-minutes."]}}